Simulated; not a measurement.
{"series": "Zn in place of Al at the dislocations of AlAs", "what_changes": "the dislocation", "about": "These values are gathered from the members' own records, and the series may have further members that aren't given here. A pair of members is compared in the methods that have both. The methods disagree on it if two put it in opposite orders, each by more than any stated margin, and it's otherwise too close to tell if one is within that margin. Signs are counted likewise. A percentage is null where the mean size is within the margin. Agreement between methods doesn't show that they're right.", "quantities": [{"quantity": "the binding energy at the best place found, with the Fermi level at mid-gap unless a note says otherwise, in eV (positive for attraction)", "methods_and_checks": ["Plane-wave PAW DFT, on periodic arrays of dislocations 1 to 4 nm apart. r²SCAN relaxed the structures, and the other methods are single points. This kind of calculation missed its small check against measurements. In Si, r²SCAN binds neutral O 44% and neutral B 90% more strongly than measured, and neutral Au 53% more weakly, though measurements average over sites. A weaker check of sites, mostly against images of nitride alloys, passed with 9 of 10: in eight cases in GaN, AlN and diamond (four from one experiment) r²SCAN puts the solute on the observed side of the core, as its size alone would, and in GaN it picks the dislocation that gathers more Al, but not the one that gathers more Mg. Binding energies in other hosts, and the charge levels, are unchecked."], "members": [{"member": "90° Shockley partial (Al core; double period)", "note": "Its charge is +1 at the core and −1 in the perfect crystal. Its record lists doubts."}, {"member": "90° Shockley partial (As core; double period)", "note": "Its charge is −1 at the core and −1 in the perfect crystal. Its record lists doubts."}, {"member": "30° Shockley partial (Al core)", "note": "Its charge is +1 at the core and −1 in the perfect crystal. Its record lists doubts.", "r²SCAN": 0.68, "HSE06": 0.81, "dielectric-dependent r²SCAN hybrid": 0.8}, {"member": "30° Shockley partial (As core)", "note": "Its charge is −1 at the core and −1 in the perfect crystal. Its record lists doubts."}, {"member": "perfect 60° dislocation (Al core)", "note": "Its charge is −1 at the core and −1 in the perfect crystal. Its record lists doubts.", "r²SCAN": 0.85, "HSE06": 0.8}, {"member": "perfect 60° dislocation (As core)", "note": "Its charge is +1 at the core and −1 in the perfect crystal. Its record lists doubts.", "r²SCAN": 0.17, "HSE06": 0.38, "dielectric-dependent r²SCAN hybrid": 0.26}]}]}